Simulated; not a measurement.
{"formula": "Na3In3USe8", "space_group": "R-3m", "property": "magnetic ground state among collinear orders", "method": {"name": "r²SCAN+rVV10", "program": "dft", "known_error": "On compounds of Ce, Yb and the actinides in our tests, it told rightly whether a magnet has a net moment or is an antiferromagnet in 29 of 41, and gave moments to 30 of 43 that have no magnetic order. Its competing phases and elements may have used any of our builds. Put on one zero, their energies agreed within 0.13 meV per atom in nine of ten, but about one magnetic run in fifty ended in another state."}, "notes": ["The moments are spins alone, and a site's is that within a sphere whose radius is about 0.4 of its atom's shortest bond.", "A partly filled 5f shell has several states in r²SCAN, and a calculation can end in one that is up to 0.1 eV per atom above the lowest, with another gap and another ranking of the magnetic orders.", "The moments on uranium are the spins alone, without the orbital moment, which opposes the spin and is usually as large or larger. The real moments on uranium, and their order, may be quite different, or they may vanish.", "r²SCAN puts the filled 5f levels of uranium too high and the empty ones too low, so the real gap may be much wider than r²SCAN's."], "caution": "Some of these results are doubtful; see the notes after them.", "structure": {"cell": {"a": 7.956, "c": 20.928}, "sites": [["Na", "9d", 0.5, 0, 0.5], ["In", "9e", 0.5, 0, 0], ["U", "3a", 0, 0, 0], ["Se", "6c", 0, 0, 0.2609], ["Se", "18h", 0.1708, 0.8292, 0.0772]], "relaxed_in": "r²SCAN+rVV10", "starting_structure": "a calculated one from the Alexandria database"}, "values": {"magnetic_order": "antiferromagnetic", "kind_of_order_is_decided_in_this_method": false, "net_moment_μB_per_formula_unit": 0.0, "site_moments_μB": {"U": [2.01, -2.01]}, "list_of_orders": [{"order": "the ground state's order (spins opposed in 2/3 of the U–U pairs at 7.96 Å and 1/3 at 8.35 Å)", "energy_meV_per_magnetic_atom": -182}, {"order": "spins opposed in 2/3 of the U–U pairs at 7.96 Å and 2/3 at 8.35 Å", "energy_meV_per_magnetic_atom": -182}, {"order": "spins opposed in none of the U–U pairs at 7.96 Å and all at 8.35 Å", "energy_meV_per_magnetic_atom": -181}, {"order": "parallel spins", "energy_meV_per_magnetic_atom": 0}]}, "ground_state": {"method": "r²SCAN+rVV10", "program": "dft", "energy_above_hull_meV_per_atom": 41}, "notes_on_the_results": {"notes": ["By their coarse meshes of k-points, the list's energies can be several meV off.", "The magnetic order is undecided, since the states that were compared may fill their orbitals differently. The values are for the one that ends lowest. Spins are opposed in 2/3 of the U–U pairs at 7.96 Å and in 1/3 at 8.35 Å. The spins form alternating (101) layers, 6.5 Å apart. With its spins parallel, the net moment is 2.00 μB per formula unit, which counts the spin outside the spheres too.", "This is the lowest state found from five collinear starts. The list's distances and energies, per U, are from rougher runs with fewer k-points, on the structure relaxed from parallel spins. With the two compared states relaxed and with the full k-points, this state lies 1.3 meV per U below parallel spins. The list leaves out the state without moments, which lies at +858.", "Started afresh as the opposed orders were, parallel spins lie at −134 meV per U too, with another filling of the orbitals. So the differences from parallel spins in the list aren't couplings of the spins, and the order is in doubt.", "Its bands and formation energy have no values with spin–orbit coupling, since the further runs for that didn't find the crystal's gap again, even without the coupling.", "The sizes of their spin moments in μB with the coupling, and in brackets without it, are: U 1.85 (1.99)."]}}